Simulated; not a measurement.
{"formula": "Au3Sn2Bi", "space_group": "P2_1/m", "property": "band gap", "method": {"name": "HSE06, without phonons or spin–orbit coupling, but for the values that name the coupling", "program": "dft", "known_error": "In our tests HSE06 closed several narrow gaps, of up to 0.3 eV, and an optical one of 0.75 eV. A zero can also be false where the real crystal has a lower symmetry."}, "values": {"band_gap_eV": 0.0, "band_gap_with_spin_orbit_eV": 0.0}, "structure": {"cell": {"a": 7.425, "b": 4.237, "c": 9.459, "beta": 105.64}, "sites": [["Au", "2e", 0.1395, 0.25, 0.1514], ["Au", "2e", 0.268, 0.25, 0.511], ["Au", "2e", 0.37, 0.25, 0.8313], ["Sn", "2e", 0.5127, 0.25, 0.3306], ["Sn", "2e", 0.7446, 0.25, 0.0078], ["Bi", "2e", 0.9632, 0.25, 0.6603]], "relaxed_in": "r²SCAN", "starting_structure": "a calculated one from the Alexandria database"}, "ground_state": {"method": "r²SCAN", "program": "dft", "energy_above_hull_meV_per_atom": 45, "band_gap_eV": 0.0, "band_gap_with_spin_orbit_eV": 0.0, "magnetic_order": "none"}, "notes_on_the_results": {"notes": ["When HSE06 is made self-consistent with spin–orbit coupling, there is still no gap."]}, "run_times": {"this_property": ["HSE06 single point with band energies (12 atoms, 70 k-points, bands at 11 k-points): 1.7 min on 16 vCPUs (Intel Xeon).", "r²SCAN+SOC single point with band energies (12 atoms, 96 k-points, with a search for the band edges over many further k-points): 47 s on 16 vCPUs (Intel Xeon).", "HSE06+SOC single point with band energies (12 atoms, 70 k-points, bands at 3 k-points): 10 min on 16 vCPUs (Intel Xeon).", "Together these used 3.5 vCPU-hours."]}}